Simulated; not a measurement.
{"formula": "Y2Cu4GaSi3", "space_group": "P-4m2", "property": "orbital make-up of the electronic states", "method": {"name": "r²SCAN, with Löwdin's projections of the states", "program": "our DFT code", "known_error": "In our tests on 61 crystals, our DFT code and VASP agreed within 0.05 eV on a centre and 1 point on a share nine times in ten, but another choice of orbitals often changes a share by 10 to 60% of itself, and typically moves a centre by 0.1 eV, or by 0.3 for an early metal's d and 0.7 for a metal's p."}, "notes": ["Our DFT code projects the states on free atoms' orbitals, made orthogonal by Löwdin's method, and our own script averages over energy, so counts and shares are approximate.", "A shell's centre is the mean energy of the middle 80% of its filled states, over all its element's atoms, and its marks are the means around their 10% and 90% points. Its count includes its share of the bonds, so a formally empty shell has one too.", "Energies are from the Fermi level, and states are counted down to −12 eV, or −17 for Y 4d, Ga 4s, Ga 4p and Si 3p. A shell may have gaps between its marks, so its centre is a mean and needn't be a level. Weight in a distant band can pull a mark far out, and the centre too.", "Densities of states are of both spins, and are converged to about 5%, except beside narrow peaks and in dips. Those at the Fermi level are averaged over about 0.1 eV, so beside a steep edge they take in its tail.", "The rest of the states lies in shells that aren't named, such as most elements' outer s, or in no orbital, as between the atoms. Most metals' empty p shells aren't projected on, so their neighbours' counts and shares take in part of that weight.", "The d shell of Y is wide enough to take in part of the neighbours' states, so its weight in the filled states and at the Fermi level can be too high."], "structure": {"cell": {"a": 3.958, "c": 10.09}, "sites": [["Y", "2g", 0, 0.5, 0.2428], ["Cu", "1a", 0, 0, 0], ["Cu", "1b", 0.5, 0.5, 0], ["Cu", "2g", 0, 0.5, 0.6389], ["Ga", "1c", 0.5, 0.5, 0.5], ["Si", "1d", 0, 0, 0.5], ["Si", "2g", 0, 0.5, 0.8686]], "relaxed_in": "r²SCAN", "starting_structure": "a calculated one from the Alexandria database"}, "values": {"filled_shells": {"Y 4d": {"electrons_per_atom": 2.3, "centre_eV": -2.78, "lower_mark_eV": -7.7, "upper_mark_eV": -0.5}, "Cu 3d": {"electrons_per_atom": 9.7, "centre_eV": -3.91, "lower_mark_eV": -4.9, "upper_mark_eV": -2.7}, "Ga 4s": {"electrons_per_atom": 1.2, "centre_eV": -7.11, "lower_mark_eV": -10.8, "upper_mark_eV": -2.2}, "Ga 4p": {"electrons_per_atom": 2.5, "centre_eV": -3.86, "lower_mark_eV": -9.2, "upper_mark_eV": -0.9}, "Si 3p": {"electrons_per_atom": 3.3, "centre_eV": -3.43, "lower_mark_eV": -6.3, "upper_mark_eV": -0.9}}, "states_at_the_fermi_level_per_eV_per_atom": 0.29, "mean_states_per_eV_per_atom_in_ranges_from_the_fermi_level": {"−1.5 to 0 eV": 0.4, "−0.3 to 0 eV": 0.28, "0 to 0.3 eV": 0.33, "0 to 1.5 eV": 0.21}, "shares_at_the_fermi_level_percent": {"Y 4d": 33, "Si 3p": 32, "Cu 3d": 14, "Ga 4p": 8, "Ga 4s": 1, "the rest": 12}, "states_at_the_fermi_level_per_eV_per_atom_of_its_element": {"Y 4d": 0.47, "Cu 3d": 0.1, "Ga 4s": 0.041, "Ga 4p": 0.23, "Si 3p": 0.31}}, "ground_state": {"method": "r²SCAN", "program": "our DFT code", "energy_above_hull_meV_per_atom": 21, "magnetic_order": "none"}, "notes_on_the_results": {"notes": ["Within 1.5 eV of the Fermi level the density of states, per eV and atom and averaged over about 0.1 eV, is highest (0.57) at the lower end of that range. Within 1.5 eV of the Fermi level it is lowest (0.067) at +1.30 eV."]}, "run_times": {"this_property": ["Our DFT code, r²SCAN single point with density of states (10 atoms, 324 k-points, 2,023-point k-mesh for the density of states): 30 s on 16 vCPUs (AMD EPYC)."]}}